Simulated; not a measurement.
{"step": "SiH2OH* → SiH2* + OH*", "face": "tetragonal WSi₂(112)", "about": "Part of a network of reactions for the thermal atomic layer deposition of WSi2 on itself. The slab was cut from the crystal at rev-vdW-DF2's lattice (a = 3.226, c = 7.858 Å), and is 8.4 Å thick, with its lowest 57% of atoms held and Si outermost. In rev-vdW-DF2 it had the lowest surface energy of 19 endings of 9 low-index faces that aren't polar, each in its smallest cell, at chemical potentials midway between those of the film's equilibria with its two neighbouring solids. In rev-vdW-DF2's tests of this slab with Cl, CO and an adatom, a finer k-mesh than the energies' moved an energy of adsorption by up to 0.005 eV (0.3%), a wider cell (where the site was the same) by 0.04 eV (2.4%), and more held layers by 0.09 eV (5.5%), where the percentages are of those energies' mean size. Its outer atoms shift off their symmetric places, in patterns that lie within 0.02 eV a cell of one another. The film is taken to be this form of the crystal, though it may grow in another, or be amorphous.", "method": "Plane-wave PAW DFT in our DFT code. rev-vdW-DF2 made the structures and vibrations, from starts that learned potentials proposed, and r²SCAN+rVV10, optB88-vdW and RPBE are single points on those structures. optB88-vdW is close kin to rev-vdW-DF2, so their agreement shows little, and RPBE has no dispersion, so it binds large fragments too weakly. A star marks what is adsorbed. Each fragment is alone in its cell on a clean face, where a film that grows is crowded and rough. Energies are electronic, with no zero-point energy unless they say so. The slab is W24Si60, with its lowest 48 atoms held, in a cell of 1.24 nm² by 25 Å, with a dipole correction. Its k-mesh is 2×2 shifted for structures and 3×3 for energies, which are extrapolated from a Gaussian smearing of 0.2 eV. Each energy had a search for lower electronic states. rev-vdW-DF2's also tested for a magnet, and the other methods have spin only where it found one. Wavenumbers are with the slab held still, so by the reduced mass the stretch of a bond to one of its atoms is too low, by up to about half where that atom is much the lighter. Reactants and products are each at their lowest found, and apart, from runs that aren't among those timed here. Atoms count as bonded within 1.22 times the sum of their covalent radii plus 0.1 Å, and hollows of different stacking aren't told apart.", "search": "The learned potential PET-MAD began 18 scans and 40 guesses with the bonds half made, and refined the lowest, which it also tried at 24 other places. Another learned potential climbed from 32 copies of the lowest tops. DFT tried 2 of the lowest paths, and a lower one may exist. Moves between sites and conformers are taken to be faster than the step. One calculator jumped between all these structures, which is the likely cause of any warning on its trajectory's energy.", "known_errors": ["Against 15 barriers of small molecules on Ru, Rh, Ir and NiAl, derived from measurements (three are those of functionals that match molecular beams, one of them RPBE), the mean absolute error was 0.41 eV (46% of the mean size) in rev-vdW-DF2, 0.50 (55%) in r²SCAN+rVV10, 0.35 (39%) in optB88-vdW and 0.16 (18%) in RPBE. On average rev-vdW-DF2 put the 7 from the gas 0.56 eV (77%) too low, the 5 splittings on the surface 0.29 eV (31%) too low and the 3 recombinations 0.28 eV (22%) too high. In rev-vdW-DF2, 29 differences between them of over 0.2 eV (0.87 on average) were 58% off, and 86% had the right sign. So rev-vdW-DF2 missed our pass mark (0.2 eV and 25%, with differences under 50% off and 85% right in sign). RPBE met it. Trends between faces are barely tested. No measured case had a halogen, a precursor or a large ligand, or was on Mo or a silicide.", "A random 162 steps were searched again on PET-MAD alone, about three times as hard and from another seed. In rev-vdW-DF2 its top was over 0.1 eV lower (about 14% of a typical barrier) in 24, and that much higher in 11. Only 10 of the lower ones were converged saddles that lead to the products, and those were at most 0.5 eV lower.", "As a test of the program alone, VASP made r²SCAN+rVV10 single points on the same structures for 1099 steps of smaller fragments without spin. Its barriers differed from our DFT code's by a mean 0.004 eV (0.6% of their mean size), and by at most 0.03."], "outcome": "The top is a saddle that was converged on DFT's forces, with a negative curvature along its mode. DFT relaxations from its two sides gave the structures before and after it. Those could stop at 0.05 eV/Å, so either may be a shelf and no true minimum.", "top_above_the_reactants_eV": {"rev-vdW-DF2": 0.07, "r²SCAN+rVV10": 0.12, "optB88-vdW": 0.08, "RPBE": 0.05, "range": "0.07 eV, of values near zero (0.05 eV without RPBE)"}, "reaction_energy_eV": {"rev-vdW-DF2": -0.37, "r²SCAN+rVV10": -0.41, "optB88-vdW": -0.39, "RPBE": -0.52, "range": "0.15 eV, 36% of their mean size (0.04 eV without RPBE)", "signs": "agree"}, "rates": {"about": "By transition-state theory, at kT/h over the highest in free energy of the top and the two sides, with no tunnelling, diffusion or count of equivalent paths. Where two fragments meet, a constant is per site, and is to be multiplied by both coverages. The adsorbate's atoms vibrate harmonically on a rigid slab, with imaginary modes and those under 50 cm⁻¹ raised to that, which understates the entropy of what is loosely bound.", "°C": [200, 300, 400], "forward": {"rev-vdW-DF2_zero_point_change_to_the_top_eV": -0.03, "rev-vdW-DF2_prefactor_over_the_top_at_300_°C_per_s": "4.8e+12", "log10_rate_constant_per_s": {"rev-vdW-DF2": [12.2, 12.3, 12.4], "r²SCAN+rVV10": [11.7, 11.9, 12.0], "optB88-vdW": [12.2, 12.3, 12.4], "RPBE": [12.4, 12.5, 12.6], "range": [0.7, 0.6, 0.6], "range_without_RPBE": [0.5, 0.4, 0.4]}}, "backward": {"rev-vdW-DF2_zero_point_change_to_the_top_eV": 0.0, "rev-vdW-DF2_prefactor_over_the_top_at_300_°C_per_s": "1.8e+12", "log10_rate_constant_per_s": {"rev-vdW-DF2": [7.6, 8.4, 9.0], "r²SCAN+rVV10": [6.6, 7.6, 8.3], "optB88-vdW": [7.2, 8.1, 8.7], "RPBE": [6.2, 7.2, 8.0], "range": [1.4, 1.2, 1.0], "range_without_RPBE": [1.0, 0.8, 0.7]}}}, "in_rev-vdW-DF2": {"apart": {"SiH2OH*": "O to 1 Si; Si to 2 Si and 1 W", "OH*": "O to 1 Si", "SiH2*": "Si to 1 Si and 1 W"}, "along_the_path": {"before": {"eV_against_the_top_on_the_structures_mesh": -0.07, "parting_O1–Si3_Å": 1.91, "bonded": "O to 1 Si; Si to 2 Si and 1 W"}, "top": {"eV_against_the_top_on_the_structures_mesh": 0.0, "parting_O1–Si3_Å": 2.31, "bonded": "O to 1 Si; Si to 2 Si and 1 W"}, "after": {"eV_against_the_top_on_the_structures_mesh": -0.08, "parting_O1–Si3_Å": 2.97, "bonded": "O to 1 Si; Si to 2 Si and 1 W"}}, "at_the_top": {"bonds_to_the_slab_Å": {"O1–Si(s)": [1.72], "Si3–W(s)": [2.49], "Si3–Si(s)": [2.52, 2.75]}, "own_bonds_Å": {"O1–H2": 0.98, "Si3–H4": 1.5, "Si3–H5": 1.5}, "bader_charge_e": -0.61, "bader_charges_e": {"O1": -1.39, "H2": 0.57, "Si3": 1.49, "H4": -0.64, "H5": -0.64}, "work_function_eV": {"clean": 4.63, "with_it": 4.34}, "d_band_centre_of_the_bonded_atoms_when_clean_eV": -0.31, "largest_move_of_a_slab_atom_Å": 0.7, "wavenumbers_cm-1": "108i 119 148 178 317 370 498 551 577 712 827 909 2068 2093 3628", "structure_Å": "O1 0.00 0.00 1.72; H2 -0.37 -0.70 2.29; Si3 2.19 0.47 1.15; H4 2.46 1.43 2.27; H5 2.47 -0.92 1.67; Si(s) -0.25 -0.10 0.02; W(s) 1.60 1.16 -1.17; Si(s) 4.13 0.31 -0.46"}}, "run_times": ["a search for a fragment's poses with the learned potential PET-MAD (89 atoms): 208 s on 16 vCPUs (AMD EPYC).", "a search for a step's saddles with the learned potential PET-MAD (89 atoms): 2,126 s on 16 vCPUs (AMD EPYC).", "rev-vdW-DF2 search for a saddle and its ends in our DFT code, with the learned potential PET-MAD choosing the steps (89 atoms): 542 s on 16 vCPUs (AMD EPYC).", "rev-vdW-DF2 relaxation of a slab in our DFT code (84 atoms): 26 s on 16 vCPUs (AMD EPYC).", "rev-vdW-DF2 single point on a slab in our DFT code, with a search for lower electronic states, 3 runs (84 to 89 atoms): 16 to 286 s each on 16 vCPUs (AMD EPYC).", "r²SCAN+rVV10 single point on a slab in our DFT code, with a search for lower electronic states, 2 runs (84 to 89 atoms): 82 to 151 s each on 16 vCPUs (AMD EPYC).", "optB88-vdW single point on a slab in our DFT code, with a search for lower electronic states, 2 runs (84 to 89 atoms): 29 to 57 s each on 16 vCPUs (AMD EPYC).", "RPBE single point on a slab in our DFT code, with a search for lower electronic states, 2 runs (84 to 89 atoms): 19 to 40 s each on 16 vCPUs (AMD EPYC).", "searches for saddles and their ends with a learned potential, and not DFT (89 atoms): 37 s on one shared H100.", "rev-vdW-DF2 force constants of an adsorbate by finite differences in our DFT code (89 atoms): 413 s on 16 vCPUs (AMD EPYC)."]}